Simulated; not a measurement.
{"formula": "Cu6SnWSe8", "space_group": "F-43m", "property": "Pockels effect", "method": {"name": "r²SCAN perturbation theory for χ⁽²⁾, the Raman tensors, the Born charges and the vibrations at Γ, in a clamped cell at 0 K and at low optical frequency", "program": "The DFT code, with our own scripts for combining those by Veithen, Gonze and Ghosez's formula", "known_error": "The error of these figures isn't known, since our tests against measurement counted no such run."}, "notes": ["Copper's filled 3d levels lie too high in r²SCAN, which often makes the gap far too narrow, so the electrons' response may be several times too large.", "A direction in square brackets is a lattice vector's.", "The values leave out spin–orbit coupling.", "The remaining notes are on the crystal's structure and ground state.", "r²SCAN puts Cu's and Ag's filled d levels too high, so such a compound's gap is typically 0.6 to 1.1 eV too narrow, and can close."], "caution": "Some of these results are doubtful; see the notes after them.", "values": {"largest_r_pm_per_V": null, "largest_n3r_pm_per_V": null, "largest_n3r_over_the_permittivity_along_the_field_pm_per_V": null}, "structure": {"cell": {"a": 11.293}, "sites": [["Cu", "24f", 0.2468, 0, 0], ["Sn", "4c", 0.25, 0.25, 0.25], ["W", "4a", 0, 0, 0], ["Se", "16e", 0.3816, 0.3816, 0.3816], ["Se", "16e", 0.8775, 0.8775, 0.8775]], "relaxed_in": "r²SCAN", "starting_structure": "a calculated one from the Open Quantum Materials Database"}, "ground_state": {"method": "r²SCAN", "program": "dft", "energy_above_hull_meV_per_atom": 0, "magnetic_order": "none"}, "notes_on_the_results": {"notes": ["This run failed a check, so its figures are only in these notes, as calculated, and aren't given as values. In r²SCAN the least direct gap is only 0.38 eV, under our limit of 0.7 eV, below which a response of third order depends strongly on the gap, and may not be converged.", "The electrons' response keeps r²SCAN's own gap, which is about 0.4 eV on its k-mesh, though a mesh can miss the band edges. The cell is clamped, as above its acoustic resonances, so the part that a piezoelectric strain adds is left out.", "r in pm/V, with its electrons' and its ions' parts in brackets, and x, y and z along a, b and c: r₄₁ = −2.84 (−4.29, +1.45), and symmetry gives the rest.", "The largest coefficient for any polarisation of the light and direction of the field is 3.28 pm/V, for light polarised along [111] and a field along [111]. The clamped permittivity along that field is 10.6.", "Of that coefficient, taken as positive, the electrons give +4.95 pm/V and the ions −1.67. The ions' largest parts come from the vibrations at 223 cm⁻¹ (−1.44 pm/V, with its kinetic energy 54% on Se and 46% on Sn), 107 cm⁻¹ (−0.86 pm/V, with 41% on Se, 39% on Cu and 16% on W) and 195 cm⁻¹ (+0.63 pm/V, with 52% on Cu and 47% on Se).", "The electrons' refractive index n at low frequency is 3.036. A field E changes the refractive index n by −n³rE/2.", "The product n³r reaches 91.8 pm/V, for about the same light and field as r.", "The ratio of n³r to the clamped permittivity along the field reaches 8.67 pm/V, for about the same light and field as r.", "The remaining notes are on the crystal's structure and ground state.", "The ground state's band edges weren't searched for again with spin–orbit coupling, so its gap with that may be too wide."]}, "run_times": {"this_property": ["r²SCAN DFPT Raman tensors and χ⁽²⁾ with their ground state (16 atoms, 3×3×3 k-mesh, 6×6×6 k-mesh for the density and further k-points of its own for the field's response): 43 min on 16 vCPUs (AMD EPYC).", "r²SCAN DFPT Γ-point phonons, permittivity and Born charges with their ground state (16 atoms, 5×5×5 k-mesh, further k-points of its own for the field's response): 3.0 min on 16 vCPUs (AMD EPYC).", "Together these used 12 vCPU-hours."]}}